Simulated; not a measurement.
{"property": "adsorption energy", "adsorbate": "PH3", "adsorbate_name": "phosphine", "adsorbate_formula": "H3P", "surface": "amorphous SiO₂ with 4.1 OH per nm²", "series": ["Adsorption of the hydrides of Si, P, S and Cl on amorphous SiO₂ with 4.1 OH per nm², changing the element", "Adsorption of the hydrides of group 15 on amorphous SiO₂ with 4.1 OH per nm², changing the element", "Adsorption of the compounds MH3 on amorphous SiO₂ with 4.1 OH per nm², changing the central atom M", "Adsorption of PH3 on hydroxylated amorphous oxides, changing the oxide", "Adsorption of PH3 on hydroxylated SiO₂, changing its form and face", "Adsorption of PH3 on the metals, nitrides and oxides that meet in selective deposition, changing the surface", "Adsorption of PH3 on amorphous SiO₂, changing how the surface is ended"], "definition": "The energy of the slab with one adsorbate, less those of the relaxed clean slab and the free adsorbate, so that a negative one means binding. It has no zero-point, thermal or spin–orbit term.", "method": "Plane-wave PAW DFT, with a dipole correction and Gaussian smearing of 0.01 eV, extrapolated to none. r²SCAN+rVV10 relaxed the slabs at a cutoff of 570 eV with the Γ point. rev-vdW-DF2, RPBE-D3, HSE06-D3 and ωB97M-V are self-consistent single points on those structures, at 510 eV (570 for ωB97M-V). D3 is the dftd3 library's, with zero damping for RPBE and Becke–Johnson damping for HSE06. The free adsorbate is in a box, at Γ. The DFT code's cutoffs are the middle of a smooth edge, and its single points have its search for lower electronic states. The slab's runs have no spin, and that with the adsorbate was tested for a magnetic state.", "slab": "The slab was cut from a glass that the learned potential PET-MAD-S 1.6 quenched from the melt, and that r²SCAN+rVV10 relaxed to zero stress. Its lower part is held, and the cut bonds there are capped with H or OH. That potential chose which silanols to condense, and annealed the top, and r²SCAN+rVV10 then chose among several forms. Its cell has 60 O, 29 Si and 12 H, and one adsorbate on one side, which is 0.69 per nm².", "search": "The learned potential PET-MAD with D3 proposed poses from 80 starts and 48 further moves. DFT took a few steps in 10 trials, and went on to relax 4. The search was for the whole molecule, and didn't look for its reactions, whose products may lie much lower. Starts were put in contact, so a barrier may lie between the gas and a structure here.", "known_errors": "Against 14 measured energies of small molecules on hydroxylated silica, r²SCAN+rVV10 failed our check. It missed them by 0.51 eV on average (95% of their mean), mostly binding too strongly, and changes between like cases by 0.30 eV (326%). The other methods' errors in the energies were 83% in rev-vdW-DF2, 78% in RPBE-D3, 101% in HSE06-D3 and 93% in ωB97M-V. All but one of those cases set a powder against the best site of a small patch of glass, which has deep hollows and strained Si. They leave out additions across a Si–O bond, by a rule made after the first results. On quartz, the one crystal, r²SCAN+rVV10's error was 5%. None of those adsorbates had P. In 76 adsorptions of molecules on silicon and, less often, its oxide and nitride, mostly weak ones, the mean differences from our values corrected to CCSD(T) were 8% (0.05 eV) for r²SCAN+rVV10, 10% for rev-vdW-DF2, 12% for ωB97M-V, 15% for RPBE-D3 and 17% for HSE06-D3. In 70 random cases, two searches that were at least as thorough as this one differed by over 0.05 eV in five (by up to 1.2 eV, or about 50%), and in a sixth only one of them found a minimum with the molecule whole. So a lower structure is missed in a few per cent or more. In 25 cases, 1.3 to 2 times the area moved the energy by 0.02 eV on average (1%), and 0.19 at most. In 27 cases on nine crystalline faces, a slab half as thick again moved it by 0.01 eV on average (1%) and 0.08 at most, but on rutile TiO₂(110) the thickness moved it by up to 0.3 eV (12%). ", "notes": ["This is one patch of 1.5 nm² of one glass, whose sites differ from each other and from other patches'. It has strained small rings, and hollows about 5 Å deep.", "The energies here count from a higher, metastable form."], "adsorption_energy_eV": {"r²SCAN+rVV10": -0.48, "rev-vdW-DF2": -0.47, "RPBE-D3": -0.47, "HSE06-D3": -0.56, "ωB97M-V": -0.46}, "agreement": "The 5 functionals agree on the sign. They span 0.10 eV, or 21% of r²SCAN+rVV10's value.", "in_r²SCAN+rVV10": {"geometry": {"about": "A bond here is a distance within 0.4 Å of the sum of two covalent radii, or 0.3 Å with H.", "binding": "No atom of it is within bonding distance of the surface, and it has no ordinary hydrogen bond.", "pair_that_comes_nearest_to_a_bond_ang": {"adsorbate P to surface H": 2.31}, "height_of_its_lowest_P_over_the_outermost_O_ang": -0.39, "its_most_changed_bonds_free_and_adsorbed_ang": {"P–H": [[1.419, 1.41], [1.419, 1.413], [1.419, 1.415]]}, "largest_move_in_the_slab_but_for_H_ang": {"O": 0.04}, "shortest_distance_to_its_periodic_images_ang": 10.68}, "parts_of_the_energy_eV": {"straining_the_slab": 0.02, "straining_the_adsorbate": 0.02, "joining_the_two_in_those_shapes": -0.52}, "rVV10's_term_within_the_whole_eV": -0.15, "bader_charges_e": {"net_on_the_adsorbate's_atoms": 0.07}, "dipole_of_the_free_adsorbate_debye": 0.64, "shift_of_the_vacuum_level_on_adsorption_eV": -0.03, "vibrations": {"about": "Harmonic and unscaled. The slab is fixed. Modes against the surface are rough, and those under 100 cm⁻¹ aren't listed.", "free_per_cm": [2404, 2403, 2392, 1132, 1132, 1000], "adsorbed_per_cm": [2464, 2437, 2423, 1120, 1115, 985, 240, 212, 164], "change_of_zero_point_energy_on_adsorption_eV": 0.06}, "structure": {"about": "In Å, from the slab's nearest atom, with z along the outward normal.", "cell_ang": [[12.048, 0.0, 0.0], [-0.184, 12.041, 0.0], [0.0, 0.0, 28.0]], "adsorbate": ["P 1.81 -1.43 -0.06", "H 3.14 -0.99 -0.22", "H 2.06 -2.24 1.07", "H 1.89 -2.47 -1.01"], "nearest_atoms_of_the_slab": ["H 0.00 0.00 0.00", "O 2.15 -2.77 -3.64", "O -0.59 -3.75 -0.09", "O 1.89 -0.11 -3.20", "O -0.75 0.63 -0.03", "O 3.14 -5.10 -2.58", "Si 2.21 -4.40 -3.71", "O -1.11 -2.86 -2.45", "Si 1.49 -1.37 -4.19", "H -0.74 -4.28 0.69", "O 0.71 -4.94 -3.48", "Si -1.55 -3.99 -1.38"]}}, "orbital_levels_from_the_vacuum_eV": {"about": "A thin slab's edges differ from a thick crystal's, and may be those of either face. An empty level within 1.2 eV of the vacuum is left out.", "r²SCAN+rVV10": {"clean_slab_over_the_whole_zone": {"highest_filled": -8.15, "lowest_empty": -1.94}, "free_adsorbate": {"highest_filled": -6.95}, "with_the_adsorbate_on_the_mesh": {"highest_filled": -7.57, "lowest_empty": -1.89, "shares_of_those_on_the_adsorbate": [0.79, 0.04]}}, "HSE06": {"clean_slab_over_the_whole_zone": {"highest_filled": -9.09, "lowest_empty": -1.75}, "free_adsorbate": {"highest_filled": -7.51}, "with_the_adsorbate_on_the_mesh": {"highest_filled": -8.09, "lowest_empty": -1.69, "shares_of_those_on_the_adsorbate": [0.8, 0.05]}}}, "runs_below": "They are those on the slab with its adsorbate, and any that ran out of memory. The references' had like inputs, and are left out with their warnings. The first steps were stopped after six on purpose, which the DFT code can call a failure.", "run_times": ["search for poses with the learned potential PET-MAD-S 1.6.0 and D3 (105 atoms): 1,123 s on 16 vCPUs (AMD EPYC).", "r²SCAN+rVV10 first steps from several poses in the DFT code, 3 runs (105 atoms): 140 to 567 s each on 8 vCPUs (AMD EPYC, Intel Xeon).", "r²SCAN+rVV10 relaxation, 4 runs (105 atoms): 87 to 192 s each on 8 vCPUs (AMD EPYC).", "r²SCAN+rVV10 forces at displaced structures, for vibrations, in the DFT code (105 atoms): 749 s on 8 vCPUs (AMD EPYC).", "r²SCAN+rVV10 single point (105 atoms): 202 s on 8 vCPUs (AMD EPYC).", "rev-vdW-DF2 and RPBE single points (105 atoms): 32 s on 8 vCPUs (AMD EPYC).", "HSE06 single point (105 atoms): 17 s on one H200.", "ωB97M-V single point (105 atoms): 19 s on one H200."]}